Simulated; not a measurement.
{"formula": "TiPdP", "space_group": "P-62m", "property": "Bader charges", "method": {"name": "r²SCAN, with Bader's analysis of the density", "program": "our DFT code", "known_error": "In our tests on over 100 crystals, our DFT code's and VASP's mean charges of an element differed by 0.01 e in the median, and by about 0.3 e at most, in perchlorates, where our DFT code's match a calculation with all the electrons."}, "notes": ["Sites are numbered by element in the order of the structure's list, and are given only where an element's atoms differ by 0.05 e or more.", "A Bader charge is not an oxidation state: in a salt it's usually smaller, and in an alloy it also counts how the atoms share the space.", "Our own script averages the atoms' charges, and gives any maximum of the density on a bond between two like atoms of a non-metal or metalloid to those atoms.", "Electrons between the atoms, as in an electride, count as an atom's unless the density has a maximum there."], "caution": "The crystal's structure or ground state is in some doubt; see the notes after the results.", "structure": {"cell": {"a": 6.334, "c": 3.73}, "sites": [["Ti", "3f", 0.4028, 0, 0], ["Pd", "3g", 0.7357, 0, 0.5], ["P", "1a", 0, 0, 0], ["P", "2d", "1/3", "2/3", 0.5]], "relaxed_in": "r²SCAN", "starting_structure": "a calculated one from the Alexandria database"}, "values": {"mean_charges_e": {"Ti": 1.47, "Pd": -0.49, "P": -0.98}, "charges_of_unlike_sites_e": {"P1": -0.77, "P2": -1.08}, "mean_basin_volumes_Å3": {"Ti": 10.2, "Pd": 16.3, "P": 16.7}}, "ground_state": {"method": "r²SCAN", "program": "our DFT code", "energy_above_hull_meV_per_atom": 18, "magnetic_order": "ferromagnetic", "kind_of_order_is_decided_in_this_method": false}, "notes_on_the_results": {"notes": ["The remaining notes are on the crystal's structure and ground state.", "Another structure of this formula, one built by analogy with a form of TiNiP, in space group Pnma, lies 6 meV per atom below the crystal.", "The magnetic order is undecided, since the lowest states are too close to rank with confidence. DFT often gives a metal weak moments that the real one lacks, so this one's may not be real."]}, "run_times": {"this_property": ["Our DFT code, r²SCAN single point with Bader charges (9 atoms, 896 k-points, spin-polarised): 97 s on 4 vCPUs (AMD EPYC)."]}}